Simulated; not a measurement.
{"formula": "Bi3TaO7", "space_group": "P-1", "property": "point defect", "of": {"defect": "Sn on Bi's site", "site": ["Bi", "2i", 0.267, 0.5361, 0.8718]}, "method": {"name": "r²SCAN supercell at one k-point, searched from several starting structures in PBEsol, relaxed in VASP, given its energies by single points in our DFT code, corrected for its size, and set against HSE06's band edges", "program": "VASP 6.6.1 for the supercells' structures, with our DFT code for their energies, our DFT code for the band edges and the permittivity, and pydefect 0.10.1 for the correction", "known_error": "Twenty donors' levels were 0.15 eV from measured ones on average, but the seven deeper than 0.1 eV were 0.4 off and the worst 1.4; formation energies were 0.5 eV off for Schottky and Frenkel pairs, nearly all in halides, and a like calculation of neutral oxygen vacancies was 0.8 eV off. All those tests but the oxygen vacancies' had VASP's energies for the supercells, and not our DFT code's. The cells weren't relaxed again in our DFT code, which would usually change the energies only slightly. A capture's relaxation and emission peak are more sensitive to that."}, "notes": ["Only the nearest neighbours are listed, so longer bonds may be left out. In such a compound of Bi and Ta, HSE06's gap may be too wide as well as too narrow, and the levels' depths err with it. The edges' error also passes into the formation energies of charged states, and of those with a shallow or localised carrier.", "The remaining notes are on the crystal's structure and ground state.", "With spin–orbit coupling a gap in r²SCAN is usually too narrow, so it needn't be nearer the real one than the gap without."], "caution": "The crystal's structure or ground state is in some doubt; see the notes after the results.", "structure": {"cell": {"a": 6.668, "b": 6.979, "c": 7.626, "alpha": 73.2, "beta": 88.99, "gamma": 75.71}, "sites": [["Bi", "2i", 0.2596, 0.4903, 0.3798], ["Bi", "2i", 0.267, 0.5361, 0.8718], ["Bi", "2i", 0.4866, 0.0135, 0.7562], ["Ta", "1a", 0, 0, 0], ["Ta", "1b", 0, 0, 0.5], ["O", "2i", 0.0894, 0.9333, 0.7672], ["O", "2i", 0.1055, 0.6987, 0.1249], ["O", "2i", 0.1008, 0.6979, 0.5294], ["O", "2i", 0.2748, 0.0418, 0.4347], ["O", "2i", 0.2743, 0.0522, 0.0319], ["O", "2i", 0.4734, 0.3346, 0.1298], ["O", "2i", 0.4743, 0.3807, 0.689]], "relaxed_in": "r²SCAN", "starting_structure": "a guess, made by putting other elements into another crystal's structure, and relaxing or resizing it with learned potentials"}, "values": {"host_band_gap_eV": 3.73, "stable_charges": [1, -1], "transition_levels": [{"charges": "+1/-1", "above_valence_band_eV": 1.49, "below_conduction_band_eV": 2.23}], "formation_energy_with_fermi_level_at_valence_band_top_eV": {"+1": 0.26, "0": 2.13, "-1": 3.25}, "formation_energy_with_fermi_level_in_mid_gap_eV": 1.38, "growth_for_these_energies": {"favours_the_defect": "most", "chemical_potentials_from_elements_at_0_K_eV": {"Sn": -1.43, "Bi": 0.0}, "in_equilibrium_with": ["elemental Bi", "solid Bi₄Ta₂O₁₁ from the Materials Project", "solid Bi₂Sn₂O₇ from OQMD"]}, "capture_of_a_carrier": {"charge_before": 0, "captures": "electron", "zero_phonon_line_eV": 2.61, "relaxation_energy_eV": 1.16, "mean_phonon_energy_meV": 48, "huang_rhys_factor": 24.4, "classical_barrier_to_nonradiative_capture_eV": 0.45, "emission_peak_if_radiative_eV": 1.45, "emission_width_at_300_K_eV": 0.65}}, "ground_state": {"method": "r²SCAN", "program": "our DFT code", "energy_above_hull_meV_per_atom": 0, "magnetic_order": "none"}, "notes_on_the_results": {"notes": ["Charges from +1 to −1 were calculated, in a supercell of 66 atoms whose images lie 10.0 Å apart. There, at one mean-value k-point, away from Γ, VASP relaxed eleven defect structures with PBEsol, and then, with r²SCAN, the best at each charge that the defect held. A relaxation stops, often at its first step in the second functional, once it is predicted to gain under 4 meV more in the first or 8 meV in the second, and that gain is counted. One that runs out of steps may have up to 50 meV left. The size correction (after Kumagai and Oba) uses a static permittivity of 40 to 120 by axis. Of three sites it is on the one that is lowest at a charge of −1, by 0.24 and 0.59 eV in PBEsol. Its other charges were started only there, and on another site its levels may differ.", "Aligned by the mean electrostatic potential, HSE06's valence-band top lies 0.49 eV below r²SCAN's, and its conduction-band bottom 0.25 eV above r²SCAN's, whose gap is 2.98 eV with the supercell's settings. These values leave out spin–orbit coupling, which narrows the ground state's gap by 0.37 eV. Unless it is said below, a deep level stays put while those edges move, so its depth changes by that edge's shift.", "The formation energies and levels are from single points in our DFT code with r²SCAN, at the same k-point, on the structures that VASP relaxed: the perfect cell's and the defect's at charges of +1, 0 and −1. The elements' energies are our DFT code's too, as the chemical potentials are. The structures, the spins, the orbitals that decide which states count and the relaxation that follows a capture are VASP's. So are r²SCAN's own gap and band edges above, and the energy by which the perfect crystal traps a carrier, which therefore compares only roughly with the energies here.", "The level (+1/−1) takes more than one electron at once (negative U), and there the charge 0 lies 0.38 eV higher.", "At a charge of −1, it has 3 O at 2.14 to 2.24 Å, where Bi had 4 O at 2.14 to 2.60 Å (of which 1 O is now 2.87 Å away). At a charge of +1, it has 6 O at 2.03 to 2.40 Å, where Bi had 4 O at 2.14 to 2.60 Å, and lies 0.3 Å off the site.", "At a charge of 0 the defect can capture an electron from the conduction-band bottom, which frees 2.61 eV. The atoms then move, by 4.0 amu^½ Å in mass-weighted distance, and give 1.16 eV to phonons, so the emission peaks at 1.45 eV. Of that relaxation, 0.32 eV is the correction for the cell's size, mostly for the ions' polarisation beyond it. The motion and its forces are only those within the cell. By the forces that set off that motion, the phonons' mean energy is 48 meV, and so the Huang–Rhys factor is 24. That makes the band 0.55 eV wide at half its height in the cold, and 0.65 eV at 300 K. The two states' parabolas cross 0.45 eV up, which is the classical barrier to capture without light. Any error in HSE06's gap passes into these energies. This capture is at the level (0/−1), 1.11 eV above the valence-band top and 2.61 eV below the conduction-band bottom. That isn't among the levels above, since the state at a charge of 0 misses being stable by 0.38 eV where it comes nearest. In that state, with one unpaired electron and 44% of the atoms' spin on one Sn, it has 4 O at 2.04 to 2.40 Å, where Bi had 4 O at 2.14 to 2.60 Å. Stiff modes rule the phonons' mean energy, so the Huang–Rhys factor is a lower bound. The electron is taken from its band's edge, though by this method it first traps itself in this crystal, by 0.40 eV, which would lower the zero-phonon line by as much. In our tests in GaN, this method's emission peaks were 0.15 to 0.9 eV too low.", "O₂ is taken as no richer than at 1000 K and 1 bar, and all else is at 0 K. With the Fermi level less than 0.48 eV below the conduction-band bottom its energy is below zero, so it would form until it had pushed the Fermi level back.", "The remaining notes are on the crystal's structure and ground state.", "Learned potentials relaxed some other structures of this formula and put them higher, and DFT didn't calculate them, so one may still be lower.", "Without spin–orbit coupling, a wide gap in r²SCAN of an oxide of Bi is typically within about 10% of the measured edge of absorption."]}, "run_times": {"this_property": ["Our DFT code, r²SCAN single point, 5 runs: from 17 s (66 atoms, 1 k-point) to 98 s (66 atoms, 1 k-point, spin-polarised) on 4 vCPUs, summing to 4.1 min.", "Our DFT code, HSE06 single point with band energies (22 atoms, 18 k-points, bands at 5 k-points): 1.8 min on 16 vCPUs (AMD EPYC).", "Our DFT code, r²SCAN single point with band energies (22 atoms, 75 k-points, bands at 4 k-points): 15 s on 16 vCPUs (Intel Xeon).", "Our DFT code, r²SCAN DFPT Γ-point phonons, permittivity and Born charges with their ground state (22 atoms, 36 k-points, further k-points of its own for the field's response): 92 s on 16 vCPUs (AMD EPYC).", "Our DFT code, r²SCAN DFPT Γ-point phonons with their ground state (22 atoms, 120 k-points): 3.4 min on 16 vCPUs (AMD EPYC).", "pydefect, finite-size charge corrections, 12 runs: 2 to 4 s each on 4 vCPUs (Intel Xeon), summing to 28 s.", "Its runs, timed or not, include those on the perfect crystal, and any on an element, but not those behind its hull of competing phases."]}}